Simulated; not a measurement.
{"formula": "Y2Pt9Sn", "space_group": "P4/mmm", "property": "Mössbauer parameters", "of": {"nucleus": "119Sn"}, "method": {"name": "r²SCAN", "program": "dft", "known_error": "In our tests its isomer shifts missed 27 measured ones by 0.12 mm/s on average, and its splittings were typically a quarter off, and too large for tin(II)."}, "notes": ["The parameters are for atoms at rest. Velocities are for the γ ray of 23.87 keV. The splitting has the sign of eQVzz, for the excited level's tabulated quadrupole moment Q of −132 mb (Stone, IAEA, INDC(NDS)-0833, 2021).", "The isomer shift is against CaSnO₃ or SnO₂, from the density at the nucleus by a straight line that is fitted to the measured shifts of 27 sites. How well it ranks similar crystals hasn't been tested.", "Spin–orbit coupling is left out, which can move the gradients at and beside Pt and Sn. In our tests it moved some heavy elements' by next to nothing, and Bi's in Bi₂Se₃ by over half."], "values": {"sites": {"Sn": {"isomer_shift_mm_per_s": 1.46, "quadrupole_splitting_mm_per_s": 0.06, "Vzz_1e21_V_per_m2": -0.7, "asymmetry": 0, "Vzz_axis": "along c"}}}, "structure": {"cell": {"a": 4.078, "c": 12.188}, "sites": [["Y", "2g", 0, 0, 0.3325], ["Pt", "1c", 0.5, 0.5, 0], ["Pt", "2e", 0, 0.5, 0.5], ["Pt", "2h", 0.5, 0.5, 0.3291], ["Pt", "4i", 0, 0.5, 0.1611], ["Sn", "1a", 0, 0, 0]], "relaxed_in": "r²SCAN", "starting_structure": "a calculated one from the Alexandria database"}, "ground_state": {"method": "r²SCAN", "program": "dft", "energy_above_hull_meV_per_atom": 0, "magnetic_order": "none"}, "notes_on_the_results": {"notes": ["By Löwdin's projections, Sn's valence shell holds 1.45 s and 2.57 p electrons, of which the p orbital along the axis of Vzz holds 0.86 electrons, and the two across it 0.85 each on average. These counts move charge from anions to cations, so they compare only between sites with like neighbours, and to about 0.03 electron. In our tests an imbalance of under 0.2 electron followed the gradient poorly. In a few test crystals an s electron was worth about +3.6 mm/s of shift, and a p electron −0.4."]}, "run_times": {"this_property": ["r²SCAN single point with electric field gradients (12 atoms, 968 k-points): 16 s on 16 vCPUs (Intel Xeon).", "r²SCAN single point with electric field gradients (12 atoms, 432 k-points): 30 s on 4 vCPUs (Intel Xeon).", "r²SCAN single point (12 atoms, 432 k-points): 45 s on 4 vCPUs (Intel Xeon).", "Together these used 9.3 vCPU-minutes."]}}